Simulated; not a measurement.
{"formula": "La3ScAl8", "space_group": "R3m", "property": "optical response and colour of a metal", "method": {"name": "r²SCAN", "program": "dft", "known_error": "In our tests on 21 metals, its reflectance near 633 nm missed the measured one by 4 percentage points in the median, but by 19 to 28 in copper, TiN and AuAl₂, and in an earlier test by 38 in VN."}, "notes": ["The spectrum is that of independent particles, without local fields or spin–orbit coupling. The free electrons' damping isn't calculated, but taken as 0.1 eV. The transitions between bands are smeared by 0.1 eV, and their lifetimes, which would smooth peaks and dips, are left out.", "A reflectance is a flat surface's at normal incidence, and the colour is that of its mirror reflection in daylight. They and ε are means over polarisations. The film is free-standing and has that mean ε, and the sunlight is AM1.5G. The sphere is far smaller than the wavelength, and a value for a range is a mean over photon energy.", "r²SCAN misplaces the f levels of La, so the transitions from or to them are unreliable.", "The lowest plasmon is taken as the first energy at which ε₁ rises through zero with an ε₂ under 2, or under 5 if that zero is sharp. The strongest peak of energy loss can lie far higher. Over 8 eV ε₁ often grazes zero, so the plasmon can be many eV wide, and another zero could have counted. Its energy hasn't been tested against measurement."], "values": {"unscreened_plasma_energy_of_free_electrons_eV": 2.85, "least_unscreened_plasma_energy_over_polarisations_eV": 2.71, "polarisation_of_plasmon_and_onset": "none, as they are those of the mean ε", "lowest_plasmon_eV": 13.43, "interband_onset_eV": null, "reflectance_percent": {"450 nm": 60, "550 nm": 62, "633 nm": 60, "650 nm": 60}, "permittivity_at_633_nm": {"ε1": -1.9, "ε2": 28}, "interband_ε2": {"0.5 eV": 67, "0.75 eV": 64, "1 eV": 50, "1.25 eV": 38, "1.5 eV": 38, "2 eV": 28, "3 eV": 17, "5 eV": 7.7}, "plasmonic_quality_−ε1/ε2_at_633_nm": 0.07, "colour_CIELAB": {"L*": 83, "a*": -2, "b*": 2, "C*": 2}, "sunlight_absorbed_by_an_opaque_piece_percent": 37, "daylight_through_a_10_nm_film_percent": 16, "width_of_hyperbolic_range_eV": 0.0, "absorption_of_a_small_sphere_in_water_um2_per_um3": {"400 to 700 nm": 12, "700 to 1350 nm": 3.8}, "mean_interband_ε2_from_800_to_2500_nm": 51}, "structure": {"cell": {"a": 5.652, "c": 27.808}, "sites": [["La", "3a", 0, 0, 0], ["La", "3a", 0, 0, 0.125], ["La", "3a", 0, 0, 0.4996], ["Sc", "3a", 0, 0, 0.6246], ["Al", "3a", 0, 0, 0.3117], ["Al", "3a", 0, 0, 0.813], ["Al", "9b", 0.1659, 0.8341, 0.898], ["Al", "9b", 0.1678, 0.8322, 0.393]], "relaxed_in": "r²SCAN", "starting_structure": "a calculated one from the Materials Project"}, "ground_state": {"method": "r²SCAN", "program": "dft", "energy_above_hull_meV_per_atom": 37, "magnetic_order": "none"}, "notes_on_the_results": {"notes": ["The free electrons' plasma energy is 2.85 eV (2.9 across c and 2.7 along c). The mean ε₁ first rises through zero at 0.47 eV, but with an ε₂ of 75 that is too damped to count as a plasmon. The lowest zero that is sharp, or has little loss, is the plasmon at 13.43 eV.", "The mean ε₂ of the transitions between bands is already over 1 at 0.3 eV, the lowest energy that is looked at, so no onset is given. A clear window, in which it stays under 1 just above the plasmon, is looked for only where the plasmon lies under 5 eV.", "The absorption of a small sphere of it in water has no strong, clear peak between 0.5 and 5 eV, but rises to 64 μm² per μm³ by 5 eV. The sphere's plasmon needs ε₁ near −3.5 and a small ε₂.", "From 0.84 eV to 0.91 eV, ε₁ is negative for one polarisation and positive for another, and that is the widest of several such stretches. But to count as hyperbolic it has to be larger in size than ε₂ in both, and no such range is 0.05 eV wide. Within that stretch it comes nearest at 0.88 eV, where ε is −0.12 + 55i across c and 1.2 + 60i along c."]}, "run_times": {"this_property": ["r²SCAN single point with independent-particle optics (12 atoms, 256 k-points, 150 bands, k·p interpolation between the k-points): 94 s on 4 vCPUs (AMD EPYC)."]}}